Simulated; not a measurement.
{"material": "amorphous SiO₂/largely crystalline HfO₂ with an oxide layer of 75% Lu and 25% Al", "family": "dipole layers between amorphous silica and largely crystalline hafnia", "design": {"dopant": "Al", "codopant": "Lu", "share": 75}, "added_cations_1e14_per_cm2": {"Al": 1.81, "Lu": 5.44}, "method": "Learned potentials made this structure. NEP89 quenched the two films, and PET-MAD relaxed them, and then, with every mass set to 25 u, melted the middle of the stack at 5000 K, held it at 3200 K for 4.5 ps, cooled it to 1400 K in 9 ps and then to 100 K, and relaxed it. r²SCAN at 500 eV (PAW, Γ point, dipole correction) then relaxed it for up to 12 steps, towards 0.12 eV/Å. Atoms tagged 0 stayed where the potentials put them, and those tagged 2 moved as one body. The undoped stacks' and crystalline oxides' values were calculated beforehand in the DFT code, with the same PAW files. A threshold shift is the vacuum step of a blank, which is the same stack with a layer of HfO₂, less this stack's.", "check_against_measurements": "This method missed its check: for six elements, differences between mean shifts were 0.32 V off, where 0.25 was allowed and predicting no change gives 0.44. That supports a large change's direction, and not its size. The other quantities are unchecked. Measured with Al alone, in other stacks: +40 mV for each 10¹⁴/cm² (Suarez-Segovia et al., IEEE Electron Device Letters), and +0.12 V for 0.56 nm of its oxide (Zheng et al., IEEE Transactions on Electron Devices, 2022). No measured shift was compared for Lu.", "limits": "There is no silicon channel, gate metal or fixed charge, and the layer was put at the interface by hand. The potentials have no explicit long-range electrostatics. PET-MAD's energies favour large dipoles more than r²SCAN's do, so it probably exaggerates differences between layers. The slab's free faces can set its gap. The melt's height is fixed by an assumed volume for each oxide, which the added thickness mostly repeats.", "note": "This is one small glass. Its step scatters from glass to glass by 0.6 to 1.2 V, depending on the layer, so only the mean of many is a prediction. A state's shares are as the DFT code divides it among the atoms, and another division would give other shares.", "zero_of_the_shifts": "The blank only adds HfO₂ to HfO₂, which should shift nothing, yet its vacuum step lies 0.26 ± 0.05 V from that of the stack with no layer, for an unknown cause. So the zero of these shifts is unsure by about that much, and those from the blank were mostly more negative than the measured ones. This layer's mean shift is negative from the blank and positive from the stack with no layer, so the calculation doesn't show which way it moves a threshold.", "threshold_shift_of_all_cells_V": {"mean": -0.116, "standard_error": 0.075, "cells": 128, "mean_from_the_stack_with_no_layer": 0.149}, "r2SCAN": {"vacuum_step_hafnia_less_silica_eV": -2.207, "slab_gap_eV": 3.225, "highest_filled_state_shares": {"O": 0.9, "Si": 0.01, "Hf": 0.01, "Lu": 0.07, "Al": 0.01}, "lowest_empty_state_shares": {"O": 0.43, "Si": 0.0, "Hf": 0.57, "Lu": 0.0, "Al": 0.0}, "threshold_shift_V": 0.648, "largest_force_left_eV_per_angstrom": 0.153, "dopants": {"Al": {"effective_coordination_number": 4.35, "oxygen_bond_angstrom": 1.813, "share_of_its_oxygens_on_Si": 0.56, "share_of_its_oxygens_on_Hf": 0.33}, "Lu": {"effective_coordination_number": 5.43, "oxygen_bond_angstrom": 2.228, "share_of_its_oxygens_on_Si": 0.32, "share_of_its_oxygens_on_Hf": 0.75}}, "Si_O_Si_bridges": 42, "oxygens_on_one_Si": 12, "O_O_bonds": 0}, "structure_from_the_learned_potentials": {"cell_angstrom": [10.5, 10.5, 29.0], "elements": "O O Si O O O O Si Si O O Si O O O Si O O Si Si Si O O Si O O O Si O O Si Si O O O O O Si Si O O O Si Si O O Si O O Si O O O O O O O O O Si O Si Si O O O O Si Si O O Si O Hf O Hf O Hf Hf O O Hf Hf O O O O Hf O O O O O O O Hf O Hf O Hf O Hf O O Hf O O Hf O O O Hf O Hf O O O O O Hf O O O Hf O O O O Hf Hf O Hf Hf Hf O O O Hf O O O O O Hf O Lu O O Lu Lu O O O O O O O Al Lu Lu Al O O Lu", "tags": "01110100010100111001001000001100110001001010111011101010000110101111011111221112112122221122211211111212211122222222111112111212122112122221122211111111111111111111", "positions_angstrom": [[2.293, 9.936, 7.28], [7.698, 1.075, 10.201], [0.852, 4.914, 14.181], [3.277, 4.864, 11.151], [10.026, 10.475, 7.485], [5.202, 9.212, 13.619], [7.614, 9.796, 6.176], [3.198, 8.731, 6.686], [0.568, 2.601, 8.753], [8.293, 9.333, 17.729], [9.346, 1.275, 5.388], [9.444, 9.922, 13.619], [1.461, 1.271, 8.761], [9.196, 4.045, 5.52], [1.669, 8.775, 12.231], [6.933, 5.581, 9.686], [6.275, 1.08, 13.693], [6.15, 9.936, 8.332], [1.002, 10.329, 8.18], [4.457, 1.981, 11.328], [3.392, 6.002, 7.562], [3.493, 7.612, 7.838], [3.43, 1.657, 12.596], [0.441, 7.893, 5.885], [5.853, 1.203, 6.37], [0.282, 7.858, 7.527], [1.754, 5.787, 7.628], [6.083, 5.442, 6.827], [8.161, 6.65, 9.861], [2.427, 8.522, 14.672], [0.398, 6.431, 8.337], [9.341, 2.633, 6.309], [2.281, 4.182, 14.331], [3.652, 2.548, 10.052], [2.081, 8.043, 5.613], [0.166, 2.857, 7.211], [4.703, 9.292, 6.204], [3.046, 4.038, 9.795], [6.062, 10.117, 6.715], [10.09, 9.16, 5.304], [9.145, 5.588, 11.977], [6.029, 2.026, 8.831], [9.036, 4.148, 12.724], [9.2, 10.286, 6.08], [0.805, 9.572, 9.713], [1.488, 3.781, 9.378], [0.376, 9.296, 11.248], [9.614, 5.577, 7.742], [8.465, 2.955, 11.826], [1.26, 8.003, 13.702], [9.747, 2.508, 9.64], [6.267, 6.156, 8.27], [0.06, 3.895, 13.197], [4.55, 5.86, 6.361], [1.138, 6.407, 13.554], [10.116, 6.56, 5.374], [7.469, 5.895, 6.054], [5.995, 3.833, 6.831], [8.076, 2.392, 7.289], [6.261, 0.61, 9.548], [10.31, 8.606, 14.186], [9.087, 5.544, 6.165], [8.268, 2.648, 10.247], [3.85, 4.76, 8.532], [10.258, 10.441, 12.261], [7.564, 4.024, 9.629], [5.955, 5.698, 10.931], [9.436, 6.661, 10.818], [6.465, 2.39, 7.313], [5.448, 3.116, 11.915], [0.302, 6.406, 9.926], [6.535, 10.032, 13.958], [6.78, 1.755, 19.317], [8.593, 1.76, 19.928], [4.734, 0.508, 21.686], [8.226, 1.77, 23.265], [7.928, 9.542, 13.222], [8.097, 5.209, 15.825], [2.876, 1.517, 16.838], [6.472, 2.921, 23.694], [2.304, 6.494, 16.446], [3.257, 8.118, 17.227], [9.973, 4.356, 22.163], [4.193, 2.79, 15.453], [4.734, 5.758, 21.681], [9.98, 0.479, 23.64], [1.223, 0.513, 21.682], [4.728, 7.017, 23.262], [9.34, 1.478, 18.097], [1.162, 8.124, 18.437], [9.982, 8.171, 23.692], [8.23, 8.486, 21.879], [4.731, 8.485, 21.874], [6.662, 9.646, 20.102], [4.792, 7.116, 16.44], [4.727, 1.77, 23.265], [7.506, 6.879, 15.215], [4.741, 5.695, 19.516], [9.862, 9.946, 20.023], [6.141, 3.163, 17.749], [0.648, 5.32, 18.366], [1.224, 1.771, 23.264], [8.71, 6.458, 17.466], [1.223, 3.237, 21.873], [1.226, 7.021, 23.259], [3.119, 9.898, 20.034], [4.63, 4.552, 17.934], [8.287, 0.52, 16.495], [6.483, 0.48, 23.637], [4.726, 3.232, 21.87], [2.976, 5.728, 23.625], [9.979, 9.608, 22.166], [8.222, 5.763, 21.682], [2.975, 4.351, 22.16], [8.224, 3.236, 21.875], [1.218, 5.761, 21.679], [9.417, 0.467, 14.874], [1.585, 2.9, 16.51], [6.49, 4.514, 19.963], [8.317, 8.498, 19.519], [4.966, 9.322, 17.895], [2.977, 8.168, 23.691], [10.315, 5.193, 15.457], [5.0, 0.127, 19.332], [9.575, 3.645, 19.986], [6.477, 5.728, 23.638], [6.858, 7.006, 19.172], [6.477, 8.17, 23.696], [1.501, 6.44, 19.685], [6.482, 9.603, 22.168], [8.234, 0.513, 21.684], [1.357, 10.196, 19.169], [8.308, 5.446, 19.276], [6.475, 4.355, 22.165], [1.59, 1.591, 18.757], [9.974, 2.922, 23.692], [2.977, 0.479, 23.633], [8.228, 7.018, 23.266], [2.976, 2.92, 23.69], [2.941, 4.903, 20.103], [8.088, 4.04, 17.798], [1.229, 8.488, 21.868], [9.973, 5.729, 23.635], [2.98, 9.604, 22.166], [3.42, 7.18, 19.073], [0.326, 3.175, 18.078], [4.532, 1.692, 18.112], [6.904, 9.8, 15.573], [4.057, 5.182, 15.685], [0.259, 6.829, 16.845], [9.669, 6.987, 19.892], [2.347, 10.068, 17.335], [8.062, 4.155, 14.019], [6.977, 1.955, 16.356], [6.249, 4.425, 16.027], [5.144, 0.564, 10.762], [2.566, 0.917, 14.872], [4.845, 4.859, 11.962], [6.667, 8.008, 16.746], [3.348, 10.022, 13.447], [2.945, 2.525, 14.184], [9.752, 8.134, 11.388], [4.889, 4.933, 13.702], [6.098, 3.062, 14.228]]}, "structure_after_r2SCAN": {"cell_angstrom": [10.5, 10.5, 29.0], "elements": "O O Si O O O O Si Si O O Si O O O Si O O Si Si Si O O Si O O O Si O O Si Si O O O O O Si Si O O O Si Si O O Si O O Si O O O O O O O O O Si O Si Si O O O O Si Si O O Si O Hf O Hf O Hf Hf O O Hf Hf O O O O Hf O O O O O O O Hf O Hf O Hf O Hf O O Hf O O Hf O O O Hf O Hf O O O O O Hf O O O Hf O O O O Hf Hf O Hf Hf Hf O O O Hf O O O O O Hf O Lu O O Lu Lu O O O O O O O Al Lu Lu Al O O Lu", "tags": "01110100010100111001001000001100110001001010111011101010000110101111011111221112112122221122211211111212211122222222111112111212122112122221122211111111111111111111", "positions_angstrom": [[2.293, 9.936, 7.28], [7.682, 1.063, 10.195], [1.177, 4.817, 13.947], [3.366, 4.796, 11.162], [10.026, 10.475, 7.485], [5.682, 8.783, 13.442], [7.614, 9.796, 6.176], [3.198, 8.731, 6.686], [0.568, 2.601, 8.753], [8.713, 9.189, 17.418], [9.346, 1.275, 5.388], [9.806, 9.947, 13.453], [1.461, 1.271, 8.761], [9.196, 4.045, 5.52], [1.896, 8.608, 11.97], [6.979, 5.59, 9.658], [6.105, 0.784, 13.534], [6.15, 9.936, 8.332], [1.002, 10.329, 8.18], [4.433, 1.96, 11.265], [3.392, 6.002, 7.562], [3.493, 7.612, 7.838], [3.439, 1.645, 12.525], [0.441, 7.893, 5.885], [5.853, 1.203, 6.37], [0.282, 7.858, 7.527], [1.754, 5.787, 7.628], [6.083, 5.442, 6.827], [8.197, 6.67, 9.864], [2.873, 8.444, 14.358], [0.398, 6.431, 8.337], [9.341, 2.633, 6.309], [2.624, 4.15, 14.066], [3.661, 2.523, 9.974], [2.081, 8.043, 5.613], [0.166, 2.857, 7.211], [4.703, 9.292, 6.204], [3.057, 4.022, 9.788], [6.062, 10.117, 6.715], [10.09, 9.16, 5.304], [9.212, 5.587, 11.964], [6.029, 2.026, 8.831], [9.262, 4.093, 12.588], [9.2, 10.286, 6.08], [0.902, 9.476, 9.6], [1.488, 3.777, 9.398], [0.575, 9.21, 11.138], [9.614, 5.577, 7.742], [8.531, 2.939, 11.755], [1.617, 7.989, 13.495], [9.738, 2.469, 9.601], [6.267, 6.156, 8.27], [0.34, 3.886, 12.904], [4.55, 5.86, 6.361], [1.32, 6.393, 13.52], [10.116, 6.56, 5.374], [7.469, 5.895, 6.054], [5.995, 3.833, 6.831], [8.076, 2.392, 7.289], [6.253, 0.597, 9.536], [10.697, 8.654, 14.048], [9.087, 5.544, 6.165], [8.261, 2.635, 10.184], [3.85, 4.76, 8.532], [10.613, 10.446, 12.111], [7.593, 4.029, 9.578], [6.0, 5.697, 10.89], [9.48, 6.677, 10.812], [6.465, 2.39, 7.313], [5.534, 3.016, 11.81], [0.333, 6.376, 9.922], [6.832, 9.844, 13.746], [7.377, 1.487, 18.955], [9.19, 1.504, 19.568], [5.253, 0.258, 21.303], [8.745, 1.52, 22.882], [8.28, 9.666, 12.994], [8.502, 5.064, 15.63], [3.371, 1.349, 16.661], [6.991, 2.671, 23.31], [2.734, 6.419, 16.185], [3.698, 7.987, 17.032], [10.491, 4.105, 21.779], [4.511, 2.755, 15.304], [5.252, 5.508, 21.297], [10.498, 0.229, 23.256], [1.741, 0.263, 21.298], [5.247, 6.767, 22.879], [9.87, 1.292, 17.716], [1.593, 8.008, 18.111], [10.5, 7.92, 23.308], [8.748, 8.236, 21.495], [5.25, 8.234, 21.49], [7.174, 9.402, 19.743], [5.276, 6.826, 16.512], [5.246, 1.52, 22.882], [8.066, 6.78, 14.972], [5.215, 5.599, 19.134], [10.339, 9.801, 19.653], [6.581, 3.032, 17.564], [1.06, 5.172, 17.978], [1.742, 1.52, 22.88], [9.153, 6.44, 17.306], [1.742, 2.987, 21.489], [1.744, 6.771, 22.875], [3.611, 9.755, 19.682], [4.984, 4.304, 17.71], [8.633, 0.427, 16.274], [7.001, 0.23, 23.253], [5.244, 2.982, 21.487], [3.494, 5.478, 23.241], [10.498, 9.357, 21.782], [8.74, 5.513, 21.298], [3.493, 4.101, 21.776], [8.742, 2.986, 21.491], [1.736, 5.511, 21.295], [9.777, 0.5, 14.688], [1.936, 2.524, 15.882], [6.996, 4.243, 19.52], [8.818, 8.229, 19.132], [5.434, 9.202, 17.561], [3.495, 7.918, 23.307], [10.72, 4.91, 15.325], [5.534, -0.057, 19.034], [10.128, 3.424, 19.617], [6.995, 5.478, 23.255], [7.332, 6.776, 18.986], [6.995, 7.92, 23.312], [1.92, 6.251, 19.335], [7.0, 9.353, 21.784], [8.753, 0.262, 21.3], [1.825, 10.116, 18.864], [8.869, 5.223, 18.984], [6.993, 4.105, 21.781], [2.014, 1.529, 18.352], [10.492, 2.672, 23.308], [3.495, 0.228, 23.249], [8.746, 6.768, 22.883], [3.494, 2.669, 23.307], [3.428, 4.749, 19.758], [8.746, 3.875, 17.441], [1.747, 8.237, 21.485], [10.491, 5.479, 23.251], [3.498, 9.353, 21.782], [3.83, 7.068, 18.864], [0.656, 3.104, 17.447], [5.049, 1.548, 17.901], [7.288, 9.698, 15.33], [4.435, 5.043, 15.523], [0.674, 6.784, 16.457], [10.238, 6.774, 19.658], [2.846, 9.93, 17.11], [8.412, 3.946, 13.955], [7.326, 1.854, 16.069], [6.664, 4.332, 15.911], [5.108, 0.508, 10.73], [3.236, 0.646, 14.79], [4.974, 4.777, 11.909], [7.104, 7.879, 16.442], [3.977, 9.976, 13.223], [3.055, 2.394, 14.227], [9.855, 8.149, 11.35], [5.3, 4.843, 13.609], [6.364, 2.889, 14.053]]}, "run_times": ["melt and quench of 2 cells with the learned potential PET-MAD, 64 runs (164 atoms): 2,341 to 5,345 s each on 4 vCPUs (AMD EPYC, Intel Xeon).", "r²SCAN relaxation, 128 runs (164 atoms): 129 to 1,800 s each on 16 vCPUs (AMD EPYC, Intel Xeon).", "HSE06 single point, 4 runs (164 atoms): 453 to 1,175 s each on 16 vCPUs (AMD EPYC, Intel Xeon)."]}